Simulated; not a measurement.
{"formula": "Ba2F5", "space_group": "Ibam", "property": "surface energy and work function", "of": {"face": "(0 1 1)", "terminations": ["F, with Ba at 0.61 Å beneath it as cut", "Ba, with F at 0.20 Å beneath it as cut"]}, "method": {"name": "r²SCAN on a slab", "program": "dft", "known_error": "In our r²SCAN tests on four faces of Fe and Ni, work functions were 0.25 to 1.0 eV too low, and Fe's mean surface energy matched measurement; other magnets' are untested."}, "notes": ["The slab was started in the crystal's magnetic order, and no other was tried at the face.", "The surface stress is rough: in our test on one face of a metal, it went from 0.8 to 1.9 N/m with the mesh and the thickness.", "The moments are sizes, for each element's outermost atoms, however deep those lie. Each is within a sphere whose radius is about 0.4 of its atom's shortest bond, so a change in that bond at the face changes the value by that alone.", "The slab's two sides differ, so its energy and stress are their means, and any pair of numbers is in the order of the terminations.", "The slab is bare and stoichiometric. A learned potential (PET-OMat) chose its cut and starting positions, from which r²SCAN relaxed it, with its middle held. A reconstruction may have been missed, and no other thickness was tried.", "The remaining notes are on the crystal's structure and ground state.", "r²SCAN can give a metal moments that are too large, or that the real one lacks, and can choose the wrong order."], "caution": "Some of these results are doubtful; see the notes after them.", "values": {"mean_surface_energy_J_per_m2": 0.47, "work_function_eV": null, "mean_tensile_surface_stress_averaged_over_directions_N_per_m": 0.4, "outer_atoms_move_out_from_slab_middle_A": [{"F": -0.2}, {"Ba": -0.22}], "moment_within_spheres_of_topmost_atoms_μB": [{"F": 0.53}, {"F": 0.01}], "their_moment_within_spheres_in_the_crystal_μB": [{"F": 0.34}, {"F": 0.02}]}, "structure": {"cell": {"a": 6.994, "b": 13.759, "c": 4.93}, "sites": [["Ba", "8j", 0.231, 0.3824, 0], ["F", "4a", 0, 0, 0.25], ["F", "8g", 0, 0.2369, 0.25], ["F", "8j", 0.1428, 0.5748, 0]], "relaxed_in": "r²SCAN", "starting_structure": "a calculated one from the Alexandria database", "slab": {"atoms": 42, "thickness_A": 13.9, "surface_cell": {"a": 6.99, "b": 8.1, "gamma": 115.6}}}, "ground_state": {"method": "r²SCAN", "program": "dft", "energy_above_hull_meV_per_atom": 19, "magnetic_order": "ferromagnetic", "kind_of_order_is_decided_in_this_method": false}, "notes_on_the_results": {"notes": ["The crystal has next to no gap, but the slab has one of 0.41 eV, and its Fermi level is taken at the middle of that. So its levels are unreliable, and aren't given as values.", "By its gap, even the slab's middle seems to have lost the crystal's carriers. So the surface energy and stress may depend on the slab's thickness, and needn't be a thick crystal's.", "Relaxing forms new F–F bonds of 1.97 Å in place of severed ones.", "The cut breaks 19.6 Ba–F (2.61 to 2.85 Å) bonds per nm², besides 5.9 F–F (2.46 Å) contacts, for the two new faces together.", "Another cut of this face gives 0.49 J/m², as the mean of its two sides.", "The remaining notes are on the crystal's structure and ground state.", "The magnetic order is undecided, since the lowest states are too close to rank with confidence.", "The crystal's carriers and moments are those of holes in its anions' p bands. A functional without exact exchange spreads such holes too far, and so can a hybrid on the same symmetric structure. A real crystal would probably trap them, on single anions or in bonds between two, and not be a magnetic metal."]}, "run_times": {"this_property": ["The learned potential PET-OMat, first guess at the structure, which DFT may not use (14 atoms): 8 s on 4 vCPUs (AMD EPYC).", "The learned potential PET-OMat, screening and relaxations of candidate slabs, 3 runs (at most 96 atoms): from 84 s (1 face) to 5.0 min (13 faces) on 16 vCPUs (Intel Xeon), summing to 8.3 min.", "r²SCAN relaxation in a fixed cell, 5 runs (spin-polarised, cell with vacuum): from 2.0 min (28 atoms, 48 k-points, 7 steps) to 17 min (84 atoms, 15 k-points, 11 steps) on 16 vCPUs (Intel Xeon), summing to 29 min.", "r²SCAN single point, 10 runs (spin-polarised): from 29 s (14 atoms, 11×11×11 k-mesh) to 15 min (84 atoms, 35 k-points, cell with vacuum) on 16 vCPUs (Intel Xeon), summing to 35 min.", "r²SCAN single point with band energies (42 atoms, 56 k-points, bands at 20 k-points, spin-polarised, cell with vacuum): 7.3 min on 16 vCPUs (Intel Xeon).", "Together these used 21 vCPU-hours.", "These runs were for 5 cuts of its faces together."]}}